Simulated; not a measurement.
{"formula": "C4H12AlF5N10", "space_group": "Fdd2", "property": "surface energy and band edges", "of": {"face": "(1 1 1)", "terminations": ["H (out of AlCNH4F2), with NH2 (out of N2H4F2) at 0.75 Å, N (out of AlN) at 1.09 Å, C2N2H5 (out of C2N3H6F2) at 1.53 Å, N4F (out of N4HF) at 1.97 Å and CNH at 2.21 Å beneath it as cut", "H (out of N4HF), with NHF2 (out of C2N3H6F2) at 0.62 Å, AlC (out of AlCN) at 1.06 Å, NH2F2 (out of N2H4F2) at 1.33 Å, NF at 1.55 Å, AlCNH3F2 (out of AlCNH4F2) at 1.94 Å and NH2F at 2.25 Å beneath it as cut"]}, "method": {"name": "r²SCAN+rVV10 on a slab", "program": "dft"}, "notes": ["The cut isn't flat, but goes round some atoms.", "The slab's two sides differ, so its energy and stress are their means, and any pair of numbers is in the order of the terminations.", "The slab is bare and stoichiometric. A learned potential (PET-OMat) chose its cut.", "The remaining notes are on the crystal's structure and ground state.", "The gap in r²SCAN+rVV10 is typically 20 to 30% too narrow, by our tests."], "caution": "Some of these results are doubtful; see the notes after them.", "values": {"mean_surface_energy_J_per_m2": null, "ionisation_energy_eV": null, "electron_affinity_eV": null}, "structure": {"cell": {"a": 20.554, "b": 29.51, "c": 3.637}, "sites": [["Al", "8a", 0, 0, -0.0203], ["C", "16b", 0.0628, 0.1878, 0.7825], ["C", "16b", 0.0971, 0.1246, 0.5306], ["N", "16b", 0.0151, 0.1589, 0.8264], ["N", "16b", 0.0369, 0.1196, 0.6592], ["N", "16b", 0.0611, 0.2323, 0.8793], ["N", "16b", 0.1145, 0.168, 0.6044], ["N", "16b", 0.1174, 0.3436, 0.6128], ["H", "16b", 0.0133, 0.0901, 0.7254], ["H", "16b", 0.0252, 0.2388, 1.0636], ["H", "16b", 0.0701, 0.3489, 0.5383], ["H", "16b", 0.1045, 0.2465, 0.9572], ["H", "16b", 0.0943, 0.4332, 0.746], ["H", "16b", 0.1109, 0.0647, 0.267], ["F", "8a", 0, 0, 0.479], ["F", "16b", 0.0335, 0.4436, 0.4784], ["F", "16b", 0.0806, 0.0226, 0.9764]], "relaxed_in": "r²SCAN+rVV10", "starting_structure": "a measured one from the Crystallography Open Database", "slab": {"atoms": 320, "thickness_A": 17.8, "surface_cell": {"a": 10.44, "b": 14.87, "gamma": 88.8}}}, "ground_state": {"method": "r²SCAN+rVV10", "program": "dft", "energy_above_hull_meV_per_atom": 85, "magnetic_order": "none"}, "notes_on_the_results": {"notes": ["As cut, the slab has an electric field inside, from a polar cut or from charge that passes between its sides, and it wasn't relaxed. Another termination of this face needn't have one. Such a field tilts a slab's levels, and makes its energy depend on its thickness. So its figures are unreliable, and none is given as a value.", "The cut breaks 1.3 Al–F (1.82 Å) bonds per nm², besides 2.6 H–F (1.66 to 1.75 Å) contacts and 3.2 H···N (1.93 to 2.28 Å) and 2.6 H···F (1.83 Å) hydrogen bonds, for the two new faces together."], "on_the_method": {"known_error": "None applies, since it gives no value."}}, "run_times": {"this_property": ["The learned potential PET-OMat, first guess at the structure, which DFT may not use (64 atoms): 23 s on 4 vCPUs (AMD EPYC).", "The learned potential PET-OMat, screening and relaxations of candidate slabs, 3 runs: from 4.5 min (at most 128 atoms, 1 face) to 15 min (at most 200 atoms, 4 faces) on 16 vCPUs (AMD EPYC), summing to 29 min.", "r²SCAN+rVV10 single point, 5 runs: from 29 s (64 atoms, 36 k-points) to 1.9 min (320 atoms, 4 k-points, cell with vacuum) on 16 vCPUs (Intel Xeon), summing to 5.2 min.", "r²SCAN+rVV10 relaxation in a fixed cell, 2 runs (10 k-points, cell with vacuum): 1.8 min (128 atoms, 10 steps) and 4.8 min (192 atoms, 17 steps) on 16 vCPUs (Intel Xeon).", "r²SCAN+rVV10 single point with band energies, 2 runs: 12 s (64 atoms, 24 k-points, bands at 1 k-point) and 12 min (192 atoms, 12 k-points, bands at 26 k-points, cell with vacuum) on 16 vCPUs.", "HSE06 single point (64 atoms, 24 k-points): 42 s on 32 vCPUs (AMD EPYC).", "Together these used 14 vCPU-hours.", "These runs were for 2 cuts of its faces together."]}}